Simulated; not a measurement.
{"formula": "LaVI5O16", "space_group": "P2_1/c", "property": "a calculation that gave no result", "of": "an insulator's band gap by Slater's half-occupation idea, a semilocal stand-in for GW", "method": {"name": "the DFT-1/2 method, starting from the crystal as relaxed in r²SCAN", "program": "VASP 6.6.1", "in_general": "Ferreira, Marques and Teles's method (2008) adds to PBEsol the change in an atom's potential on losing half an electron, cut off to give the widest gap. It is self-consistent, without spin–orbit coupling. Against Tran and Blaha's measured gaps (2017), ours average 0.3 eV too wide for 32 semiconductors (at worst 1.0), and too narrow for five wide-gap oxides (0.5), seven wide-gap halides (1.0), and copper(I) oxide and halides (0.9). Quantum ESPRESSO 7.5's atomic code gives that change in the potential, and VASP the levels. Our own scripts trim the change, add it to the PAW data, choose the shells and radii, and find the band edges."}, "notes": ["Its times may leave out other runs that it had begun."], "structure": {"cell": {"a": 7.521, "b": 18.117, "c": 12.679, "beta": 124.25}, "sites": [["La", "4e", 0.0128, 0.2343, 0.2591], ["V", "4e", 0.4965, 0.5009, 0.7688], ["I", "4e", 0.0238, 0.5052, 0.2424], ["I", "4e", 0.1272, 0.6296, 0.5519], ["I", "4e", 0.3176, 0.3254, 0.1004], ["I", "4e", 0.345, 0.6634, 0.0675], ["I", "4e", 0.4631, 0.1235, 0.065], ["O", "4e", 0.0004, 0.0945, 0.2038], ["O", "4e", 0.0511, 0.1763, 0.4525], ["O", "4e", 0.1004, 0.0511, 0.8786], ["O", "4e", 0.1752, 0.6598, 0.8957], ["O", "4e", 0.2044, 0.6977, 0.4786], ["O", "4e", 0.2142, 0.6819, 0.6938], ["O", "4e", 0.2544, 0.194, 0.978], ["O", "4e", 0.2685, 0.2204, 0.7082], ["O", "4e", 0.2876, 0.0774, 0.6296], ["O", "4e", 0.3082, 0.5227, 0.2967], ["O", "4e", 0.319, 0.5639, 0.0853], ["O", "4e", 0.3134, 0.5158, 0.7976], ["O", "4e", 0.3525, 0.0879, 0.1526], ["O", "4e", 0.347, 0.686, 0.3112], ["O", "4e", 0.3636, 0.5709, 0.6148], ["O", "4e", 0.3943, 0.1673, 0.41]], "relaxed_in": "r²SCAN", "starting_structure": "a measured one from the Crystallography Open Database"}, "notes_on_the_results": {"notes": ["It was stopped before it finished."]}, "run_times": {"this_calculation": ["VASP, PBEsol-1/2 ground state and band-edge search, with the coarser runs that choose the correction, unfinished (92 atoms, 6 k-points, spin-polarised): 20 h on 60 vCPUs (AMD EPYC)."]}}